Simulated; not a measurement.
{"material": "AlN with Ca on 16.7% of the cation sites and Si on 16.7% of the cation sites, as a (0001) film at +3% biaxial strain", "series": ["AlN with 8 X on cation sites and 8 Si on cation sites, in a cell of 48 formula units, as a film at +3% strain: the element X changes", "AlN with 8 Ca on cation sites and 8 X on cation sites, in a cell of 48 formula units, as a film at +3% strain: the element X changes", "AlN with n Ca on cation sites and n Si on cation sites, in a cell of 48 formula units, as a film at +3% strain: the number n changes", "AlN with 8 Ca on cation sites and 8 Si on cation sites, in a cell of 48 formula units, as a film: the strain changes"], "method": "Plane-wave PAW DFT in our DFT code, with static nuclei, in a neutral periodic cell of 48 formula units, Al32Ca8Si8N48. Structures were searched with the learned potential PET-MAD, which also proposed the steps, and relaxed on r²SCAN+rVV10's forces at the k-point (¼, ¼, ¼). Values in r²SCAN, PBEsol and LDA are each relaxed again in that functional, on its own lattice, and HSE06's are single points on the r²SCAN+rVV10 structures. Energies, gaps and charges are taken on four k-points that include Γ, after a search for lower electronic states, which also tries spin in the main method, and in the others if the gap is narrow. A gap is between the last filled and the first empty level there, a defect's included. The smooth cutoff is centred at 570 eV, or 510 eV in HSE06. The film is a bulk cell with no surfaces, whose plane is held at this strain from the same composition's stress-free wurtzite phase (positive is tensile). Its height is free. The cations are in one fixed quasi-random arrangement. Coordinations are Hoppe's effective ones, with their weighted bond lengths. The layered structure is the wurtzite's own cell, relaxed with each column's mean buckling held at zero, so it needn't be a minimum. Two cells' levels are lined up by the mean electrostatic potential at their N atoms. There is no vibrational, surface or interface energy.", "known_errors": ["The checks against measurements give mean differences, for r²SCAN+rVV10 unless another method is named. Our marks were set beforehand. A value's is in brackets, and changes between compositions or stresses have to be within 50% of their size, with 80% going the right way.", "The lattice constant a, against AlScN and GaScN films: 0.8% off on 13 values (mark 1%); the changes are 31% off; 9 of 9 go the right way. This met our marks.", "The ratio c/a, against AlScN, AlBN, GaScN and ZnMgO films: 0.9% off on 20 values (mark 1.5%); the changes are 33% off; 12 of 12 go the right way. This met our marks.", "The HSE06 gap, against AlScN, AlBN, AlYN and ZnMgO films: 12% off on 13 values (mark 10%); the changes are 39% off; 7 of 8 go the right way. This missed our marks.", "The dopant's share past which rock salt is lower than wurtzite, against where it first appears in films: 33% off on 4 values (mark 25%). This missed our marks. It's 49% against 35 to 40% in AlScN, 37% against 58% in ZnMgO, and 19% against 30% in AlCrN.", "Other dopants weren't checked, nor the effects of vacancies or strain.", "VASP's r²SCAN+rVV10 differs by 1% on 7 energies (of 339 meV per formula unit on average).", "In undoped crystals, on 33 energies (of 350 meV per formula unit on average), the differences from the RPA are 3% for r²SCAN+rVV10, 5% for r²SCAN, 9% for PBEsol, 6% for LDA and 4% for HSE06.", "A doped cell's stress-free phases are searched twice, the second time harder. So a lower form may remain.", "Another quasi-random arrangement of the dopants changed 36 energies between phases by 5% on average, and 27 meV per formula unit at most."], "energy_over_the_wurtzite_phase_meV_per_formula_unit": {"layered hexagonal (held flat)": {"r²SCAN+rVV10": 312.3, "r²SCAN": 320.1, "PBEsol": 264.1, "LDA": 261.8, "HSE06": 313.9, "methods_agree_on_the_sign": "yes"}}, "lowest_of_these": {"r²SCAN+rVV10": "wurtzite", "r²SCAN": "wurtzite", "PBEsol": "wurtzite", "LDA": "wurtzite", "HSE06": "wurtzite"}, "changes": {"from": "AlN with Ca on 16.7% of the cation sites and Si on 16.7% of the cation sites, as a (0001) film at 0% biaxial strain", "the layered hexagonal (held flat) phase's energy over the wurtzite phase's, in meV per formula unit": {"r²SCAN+rVV10": -172.1, "r²SCAN": -165.0, "PBEsol": -174.6, "LDA": -184.1, "HSE06": -170.0, "methods_agree_on_the_sign": "yes"}, "the wurtzite phase's gap, in eV": {"r²SCAN+rVV10": -0.26, "r²SCAN": -0.27, "PBEsol": -0.24, "LDA": -0.25, "HSE06": -0.27, "methods_agree_on_the_sign": "yes"}, "the wurtzite phase's last filled and first empty levels, in eV": {"HSE06": [0.01, -0.26]}}, "phases": {"wurtzite": {"search": "PET-MAD relaxed 17 starts, of which 17 kept this phase, and r²SCAN+rVV10 refined 1.", "r²SCAN+rVV10": {"a_A": 3.276, "c_A": 4.97, "c_over_a": 1.517, "mean_u": 0.392, "least_and_most_buckling_of_a_column_A": [0.11, 0.72], "volume_per_cation_site_A3": 23.09, "by_element": {"Al": {"coordination": 3.8, "bond_A": 1.917, "bader_charge_e": 2.48}, "Ca": {"coordination": 4.2, "bond_A": 2.29, "bader_charge_e": 1.44}, "Si": {"coordination": 3.8, "bond_A": 1.788, "bader_charge_e": 3.1}, "N": {"coordination": 3.3, "bond_A": 1.892, "bader_charge_e": -2.41}}, "mean_stress_in_the_plane_GPa": 9.9}, "r²SCAN": {"a_A": 3.281, "c_A": 4.98}, "PBEsol": {"a_A": 3.283, "c_A": 4.964}, "LDA": {"a_A": 3.257, "c_A": 4.918}, "gap_eV": {"r²SCAN+rVV10": 2.65, "r²SCAN": 2.65, "PBEsol": 2.12, "LDA": 2.32, "HSE06": 3.41}}, "layered hexagonal (held flat)": {"r²SCAN+rVV10": {"a_A": 3.276, "c_A": 4.438, "c_over_a": 1.355, "mean_u": 0.5, "least_and_most_buckling_of_a_column_A": [0.0, 0.0], "volume_per_cation_site_A3": 20.62, "by_element": {"Al": {"coordination": 3.9, "bond_A": 1.901, "bader_charge_e": 2.51}, "Ca": {"coordination": 4.7, "bond_A": 2.208, "bader_charge_e": 1.39}, "Si": {"coordination": 3.6, "bond_A": 1.769, "bader_charge_e": 3.1}, "N": {"coordination": 3.4, "bond_A": 1.879, "bader_charge_e": -2.42}}, "mean_stress_in_the_plane_GPa": -10.7}, "r²SCAN": {"a_A": 3.281, "c_A": 4.457}, "PBEsol": {"a_A": 3.283, "c_A": 4.407}, "LDA": {"a_A": 3.257, "c_A": 4.358}, "gap_eV": {"r²SCAN+rVV10": 2.87, "r²SCAN": 2.87, "PBEsol": 2.31, "LDA": 2.51, "HSE06": 3.6}, "last_filled_and_first_empty_levels'_shifts_from_the_wurtzite_phase_eV": {"HSE06": [0.4, 0.59]}}}, "r²SCAN+rVV10_structure_of_the_wurtzite_phase": {"cell_A": [[9.828, 0.0, 0.0], [0.0, 11.348, 0.0], [0.0, 0.0, 9.939]], "fractional_positions": {"Al": "0.9974 0.9972 0.0018; 0.1728 0.2459 0.0015; 0.0053 0.1571 0.2492; 0.9981 0.9968 0.5006; 0.1636 0.2569 0.5036; 0.9984 0.1693 0.7501; 0.1577 0.4184 0.7435; 0.9852 0.6664 0.2520; 0.1630 0.9112 0.2489; 0.0015 0.5005 0.5051; 0.9972 0.6625 0.7484; 0.1537 0.9049 0.7523; 0.3318 0.1605 0.2551; 0.4994 0.4236 0.2466; 0.5022 0.2561 0.4942; 0.3307 0.5058 0.0150; 0.4974 0.7318 0.0045; 0.5113 0.9194 0.2562; 0.5258 0.7551 0.4974; 0.5128 0.9010 0.7543; 0.8392 0.2611 0.9969; 0.6697 0.1695 0.2543; 0.6714 0.0040 0.5042; 0.8372 0.2473 0.4995; 0.6705 0.1788 0.7441; 0.8407 0.4186 0.7450; 0.6676 0.4961 0.0080; 0.8268 0.9193 0.2616; 0.6695 0.5008 0.4987; 0.8340 0.7535 0.5096; 0.6742 0.6610 0.7475; 0.8389 0.9268 0.7466", "Ca": "0.1606 0.4084 0.2356; 0.3332 0.9892 0.9842; 0.3322 0.9895 0.4918; 0.3369 0.1602 0.7332; 0.5065 0.4213 0.7569; 0.3348 0.6884 0.7404; 0.6611 0.0179 0.9844; 0.8236 0.7560 0.9810", "Si": "0.9994 0.4998 0.0011; 0.1660 0.7353 0.0068; 0.1427 0.7476 0.4978; 0.5005 0.2655 0.0143; 0.3342 0.6627 0.2584; 0.3204 0.4956 0.5065; 0.8320 0.4200 0.2511; 0.6709 0.6656 0.2603", "N": "0.9953 0.9922 0.1962; 0.1671 0.2167 0.1858; 0.0009 0.1645 0.4401; 0.1670 0.4254 0.4579; 0.0079 0.0060 0.6896; 0.1407 0.2630 0.6911; 0.0043 0.1686 0.9453; 0.1558 0.4208 0.9650; 0.9632 0.5099 0.1792; 0.1705 0.7359 0.1920; 0.9984 0.6628 0.4424; 0.1349 0.8876 0.4325; 0.9981 0.5027 0.6940; 0.1300 0.7546 0.6686; 0.0288 0.6446 0.9450; 0.1369 0.8775 0.9489; 0.3357 0.9891 0.2278; 0.5052 0.2532 0.1982; 0.3309 0.1930 0.4430; 0.4883 0.4334 0.4444; 0.3312 0.9542 0.7260; 0.5247 0.2466 0.6714; 0.3534 0.1999 0.9603; 0.4959 0.4192 0.9951; 0.3490 0.5206 0.2039; 0.5037 0.7329 0.2104; 0.3110 0.6636 0.4407; 0.5329 0.9055 0.4392; 0.3103 0.4969 0.6770; 0.5390 0.7517 0.6758; 0.3199 0.6656 0.9710; 0.5151 0.8773 0.9405; 0.6717 0.0070 0.2136; 0.8356 0.2692 0.1932; 0.6738 0.1727 0.4409; 0.8392 0.4174 0.4289; 0.6698 0.0078 0.6998; 0.8385 0.2542 0.6922; 0.6593 0.2196 0.9404; 0.8487 0.4274 0.9429; 0.6785 0.5055 0.2070; 0.8164 0.7481 0.2172; 0.6747 0.6609 0.4354; 0.8350 0.9167 0.4554; 0.7000 0.5092 0.6787; 0.8373 0.7508 0.7054; 0.6370 0.6384 0.9335; 0.8501 0.9389 0.9265"}}, "run_times": ["one phase's search with PET-MAD, and its r²SCAN+rVV10 relaxations in our DFT code, 2 runs (96 atoms): 177 to 257 s each on 8 vCPUs (AMD EPYC).", "one phase's r²SCAN+rVV10 relaxations in our DFT code as a clamped film, with starts and steps from PET-MAD (96 atoms): 232 s on 8 vCPUs (Intel Xeon).", "one route's r²SCAN+rVV10 relaxations and elastic bands in our DFT code, with starts and steps from PET-MAD (96 atoms): 973 s on 8 vCPUs (AMD EPYC 9755).", "r²SCAN+rVV10 single points in our DFT code, with a search for lower electronic states and Bader charges (96 atoms): 297 s on 8 vCPUs (AMD EPYC 9755).", "the phases, bands and saddle relaxed again in r²SCAN, in our DFT code, with steps from PET-MAD (96 atoms): 369 s on 8 vCPUs (AMD EPYC 9755).", "r²SCAN single points in our DFT code, with a search for lower electronic states (96 atoms): 82 s on 8 vCPUs (AMD EPYC 9755).", "the phases, bands and saddle relaxed again in PBEsol, in our DFT code, with steps from PET-MAD (96 atoms): 521 s on 8 vCPUs (AMD EPYC 9755).", "PBEsol single points in our DFT code, with a search for lower electronic states (96 atoms): 68 s on 8 vCPUs (AMD EPYC 9755).", "the phases, bands and saddle relaxed again in LDA, in our DFT code, with steps from PET-MAD (96 atoms): 395 s on 8 vCPUs (AMD EPYC 9755).", "LDA single points in our DFT code, with a search for lower electronic states (96 atoms): 35 s on 8 vCPUs (AMD EPYC 9755).", "HSE06 single points in our DFT code, with a search for lower electronic states (96 atoms): 23 s on one H100."]}